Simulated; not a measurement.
{"formula": "Sc4FeIn3", "space_group": "P4/mmm", "property": "electric field gradients and quadrupole couplings", "method": {"name": "r²SCAN", "program": "dft", "known_error": "In our tests on 74 crystals, none a known magnet or with a U, 83 quadrupole couplings lay typically 10% from the measured ones, but small ones can be far off, and in four salts with nearly degenerate d orbitals Fe's Mössbauer splittings were mostly 1.6 to 3 times too large."}, "notes": ["The gradients are for atoms at rest. Vzz is the tensor's principal value of largest size. A coupling is the size of eQVzz/h, for the isotope's tabulated quadrupole moment Q (Stone, IAEA, INDC(NDS)-0833, 2021). A site's number counts its element's sites in the structure's order.", "Spin–orbit coupling is left out, which can move the gradients at and beside In. In our tests it moved some heavy elements' by next to nothing, and Bi's in Bi₂Se₃ by over half.", "The gradients are those of the magnetic state, whose order, uneven filling of the orbitals or slight distortion can give a site a gradient or an asymmetry that the structure's symmetry forbids. Where it makes a site's atoms differ, the largest is given. An NQR line leaves out the hyperfine field of that order, which would split it.", "The remaining notes are on the crystal's structure and ground state.", "r²SCAN puts the magnetic metals Cr, Fe and Co too low in energy beside many of their compounds, so one that has been made can seem unstable, most of all where that element is among its competing phases.", "r²SCAN can give a metal moments that are too large, or that the real one lacks, and can choose the wrong order."], "caution": "Some of these results are doubtful; see the notes after them.", "values": {"sites": {"Sc1": {"Vzz_1e21_V_per_m2": 1.27, "asymmetry": 0.0, "isotope": "45Sc", "quadrupole_coupling_size_MHz": 6.73, "highest_NQR_line_MHz": 1.44}, "Sc2": {"Vzz_1e21_V_per_m2": 1.19, "asymmetry": 0.0, "isotope": "45Sc", "quadrupole_coupling_size_MHz": 6.32, "highest_NQR_line_MHz": 1.35}, "Fe": {"Vzz_1e21_V_per_m2": 2.84, "asymmetry": 0.0}, "In1": {"Vzz_1e21_V_per_m2": -11.1, "asymmetry": 0.0, "Vzz_axis": "along c", "isotope": "115In", "quadrupole_coupling_size_MHz": 207, "highest_NQR_line_MHz": 34.4}, "In2": {"Vzz_1e21_V_per_m2": -9.66, "asymmetry": 0.0, "Vzz_axis": "along c", "isotope": "115In", "quadrupole_coupling_size_MHz": 180, "highest_NQR_line_MHz": 30.0}}}, "structure": {"cell": {"a": 3.276, "c": 15.566}, "sites": [["Sc", "2g", 0, 0, 0.0977], ["Sc", "2g", 0, 0, 0.3654], ["Fe", "1c", 0.5, 0.5, 0], ["In", "1d", 0.5, 0.5, 0.5], ["In", "2h", 0.5, 0.5, 0.2321]], "relaxed_in": "r²SCAN", "starting_structure": "a calculated one from the Alexandria database"}, "ground_state": {"method": "r²SCAN", "program": "dft", "energy_above_hull_meV_per_atom": 42, "magnetic_order": "antiferromagnetic"}, "notes_on_the_results": {"notes": ["By Löwdin's projections, In1's p orbital along the axis of Vzz holds 1.00 electrons, and the two across it 0.78 each on average; In2's p orbital along the axis of Vzz holds 1.01 electrons, and the two across it 0.79 each on average. These counts move charge from anions to cations, so they compare only between sites with like neighbours, and to about 0.03 electron. In our tests such counts followed large changes of a gradient, but not always those of about 10%.", "At Sc1, Sc2 and Fe, a coarser mesh of k-points may change the gradient by up to a quarter, or by 0.04 × 10²¹ V/m² where it is small."]}, "run_times": {"this_property": ["r²SCAN single point with electric field gradients, 2 runs (16 atoms, spin-polarised): 31 s (256 k-points) and 49 s (578 k-points) on 16 vCPUs (AMD EPYC).", "r²SCAN single point (16 atoms, 256 k-points, spin-polarised): 36 s on 16 vCPUs (Intel Xeon).", "Together these used 31 vCPU-minutes."]}}